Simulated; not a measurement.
{"property": "capture of carriers at a defect's level", "host": "wurtzite BeO", "formula": "BeO", "space_group": "P6_3mc", "defect": "F on a site of O", "symbol": "F_O", "level": "(-2/-3)", "method": "Every value is calculated by DFT, and not measured, in our plane-wave PAW DFT code. Each is under its method's name: the screened hybrid HSE06; DD-r²SCAN, which is r²SCAN with a share of 1/ε∞ = 0.338 of unscreened exact exchange; the middle-range hybrid HISS; or plain r²SCAN, whose gap is too narrow. The cell has 224 sites, on r²SCAN's lattice, with one mean-value k-point and smooth cutoffs centred on 510 eV (HSE06 and HISS) and 570 eV (DD-r²SCAN and r²SCAN). Each charge's start came from a search of many sites, shapes and spins in r²SCAN and HSE06, on an earlier build. HSE06 relaxed those starts. To find two states that a downhill path joins, one charge's structure is then given the other charge and relaxed. Each method relaxed both states at those spins, and followed each along the line through the minima, with closed shells kept unpolarised. Lower electronic states were searched for at both minima's structures, and not at the other points. The points take a looser SCF tolerance than the default, which moved a test's energy by under 0.2 meV. Where the carrier leaves its orbital on the defect, the difference of the two curves is extended as a straight line. Levels have Kumagai and Oba's correction (Phys. Rev. B 89, 195205), and count from that method's own band edges. The ions beyond the cell are added, as a second vibration that a point charge displaces, to the relaxation energies, Huang–Rhys factors, light, barriers and cross-sections. Cross-sections follow Alkauskas, Yan and Van de Walle (Phys. Rev. B 90, 075202), on each method's anharmonic curves. All take HSE06's electron–phonon coupling with the bands within 26 meV of the edge, uncorrected for the cell's charge, and a point charge's Sommerfeld factor at HSE06's harmonic mean mass. That analysis is by our own code. There is no spin–orbit coupling, dispersion term, vibrational entropy or narrowing of the gap by vibrations.", "lab_check": {"result": "This kind missed most of the marks that were set before it was compared with measurements. Only its levels passed. The figures are HSE06's, mostly for Si, Ge and GaN, and no gate oxide or silicon nitride was checked.", "levels": "Passed in HSE06 and DD-r²SCAN, and missed in the other two. 55 of 57 were found, and missed by 0.13 eV on average (10% of the gap), and by up to 0.67. DD-r²SCAN's missed by 0.13, HISS's by 0.18 and r²SCAN's by 0.28. Differences within a host missed by 0.14 eV, which is 90% of their mean size, though those over 0.2 eV had the right sign in 93% of pairs. The only three in oxides (Ga₂O₃ and ZnO) were all about 0.4 eV too shallow (34 to 71% of their depth). HSE06's gaps of GaN and AlN are 8% too narrow, and the other hybrids' 5 to 16% too wide. Oxides' gaps may be further off.", "relaxation_energies": "Missed. 20 were too large by 0.17 eV on average (53% of the measured mean), as an offset and not a factor, and the other hybrids' were larger still. In GaN about 0.07 eV of that comes from how the measured ones are defined. Changes within a host were good to 28%, and those over 0.1 eV had the right sign in 96% of pairs. Ten phonon energies were 37% too low, largely as they leave out the ions beyond the cell.", "light": "Missed. All 16 energies were too low, by 0.45 eV on average (17%; DD-r²SCAN's missed by 12% and HISS's by 11%) and by up to 1.3 in ZnO, though changes over 0.2 eV within a host all had the right sign. Ten widths in GaN were within 11% on average, but their order was unreliable.", "cross_sections": "Missed badly. 30 of 44 got a value. The 16 that release under three times their relaxation energy were off by a median factor of 10, and by up to 10⁵. The other 14 were off by a median factor of about 6,000, and by up to 10¹⁰ or more, nearly all too low, as were all 7 at attractive centres.", "barriers": "Missed. The cross-sections' own had a value for only 11, which missed by 0.02 eV on average, or as much as their size. Of the 16 classical barriers on the curves, 8 were under 0.1 eV, and the rest were 0.12 to 2.3 eV. So a high barrier or a small cross-section here doesn't show that the real capture is slow."}, "known_error": "A random sample, of 69 levels of 25 defects, was repeated in HSE06 in a cell about twice as large, at one k-point. In gaps over 2 eV the levels moved by 0.3% of the gap on average, the relaxation energies by 1.5% of their mean and the barriers by 5% of theirs. In narrower gaps those were 1.3%, 7% and 27%, the last mostly in a few cases. Cross-sections typically moved under twofold, but at worst by over 10⁵ (in Ge). By the later, fuller set of those repeats, about one in nine distances between the minima, and one in seven Huang–Rhys factors, moved by 10% or more. Searching 26 crossings in all coordinates changed their barriers by about 20% of their mean, and lowered 5 by over 0.1 eV. In a small cell, VASP's HSE06 repeated 172 sums of the two relaxation energies to 0.3% of their mean in the wider gaps, and to 0.5% in the narrower. In one more it ended in another electronic state, and was 55% higher. A barrier that rests on an extended curve is rough. Searching 61 defects again, with three times the random moves, found a lower state at 7 of their 183 stable charges (4%).", "definitions": "Q is the mass-weighted distance along the straight line from the higher charge's minimum (x = 0) to the lower's (x = 1). A charge's relaxation energy is its energy at the other's structure above its own minimum. Its phonon energy is from the cell's curvature along Q about that minimum, and its Huang–Rhys factor counts the phonons in its relaxation. A barrier on the curves is the least classical energy at which the two states meet, with the carrier at its band's edge. Tunnelling or a crossing off the line can make a real activation energy far lower, and a repulsive centre's field adds to it. Marcus's is (released − λ)²/4λ, for the mean relaxation energy λ, where the two are within twofold. A capture is inverted if it releases more than the final charge's relaxation energy. Light's energies are vertical ones, between the level and that band's edge. They're given where they lie in the gap and both charges keep the carrier on the defect, and don't show that it glows. A width is at half height, for a Gaussian. It takes one vibration along the line for all those in the cell, and so is narrower than they would give wherever soft and stiff ones both take part. A cross-section is for direct capture by many phonons alone, into one final structure, and is the coefficient over √(3kT/m), with the density-of-states mass. It leaves out capture through excited or hydrogen-like states, other vibrations, Auger capture and light, so a real one can be far larger. The carrier is taken to be in its band, though many oxides trap holes by themselves. A host's atom between the sites, with an empty site beside it, has sometimes just swung aside by about 1 Å, with its bonds whole. A small v is a vacancy.", "notes_with_values_in_HSE06_unless_they_name_another_method": ["Some of these results are doubtful; see the notes after them."], "band_gap_eV": {"HSE06": 9.56, "DD-r²SCAN": 11.71, "HISS": 10.84, "r²SCAN": 8.56}, "level_above_valence_band_eV": {"HSE06": 8.88, "DD-r²SCAN": 10.22, "HISS": 9.63, "r²SCAN": 8.23}, "distance_between_the_minima_u½Å": {"HSE06": 2.84, "DD-r²SCAN": 2.89, "HISS": 2.86, "r²SCAN": 2.85}, "longest_move_of_an_atom_Å": {"HSE06": 0.45, "DD-r²SCAN": 0.47, "HISS": 0.47, "r²SCAN": 0.47}, "part_of_each_relaxation_energy_from_ions_beyond_the_cell_eV": 0.35, "states": [{"charge": -2, "net_spin_μB": 1, "structure_in_HSE06": "One F lies 0.82 Å from a 4-fold site of O, with 3 Be at 1.49 to 1.87 Å. Of the host's other atoms, these have drawn together: Be–Be from 2.69 to 2.18 Å, Be–Be from 2.68 to 2.04 Å, Be–Be from 2.69 to 2.14 Å, Be–Be from 2.68 to 2.15 Å and Be–Be from 2.68 to 2.00 Å. Of the host's other atoms, these have drawn apart: Be–O from 1.64 to 2.27 Å and Be–O from 1.65 to 2.32 Å.", "relaxation_energy_eV": {"HSE06": 1.66, "DD-r²SCAN": 1.74, "HISS": 1.74, "r²SCAN": 1.67}, "phonon_energy_meV": {"HSE06": 45, "DD-r²SCAN": 46, "HISS": 46, "r²SCAN": 46}, "Huang_Rhys_factor": {"HSE06": 31.0, "DD-r²SCAN": 33.0, "HISS": 33.0, "r²SCAN": 31.0}}, {"charge": -3, "net_spin_μB": 0, "structure_in_HSE06": "One F lies 0.86 Å from a 4-fold site of O, with 2 Be at 1.48 to 1.62 Å. Of the host's other atoms, these have drawn together: Be–Be from 2.69 to 1.92 Å, Be–Be from 2.69 to 2.14 Å, Be–Be from 2.68 to 2.09 Å, Be–Be from 2.69 to 1.99 Å and Be–Be from 2.68 to 2.10 Å, and 1 more pairs. Of the host's other atoms, these have drawn apart: O–Be from 1.64 to 2.54 Å, O–Be from 1.64 to 2.44 Å, Be–O from 1.64 to 2.33 Å and Be–O from 1.65 to 2.19 Å.", "relaxation_energy_eV": {"HSE06": 1.94, "DD-r²SCAN": 2.11, "HISS": 2.11, "r²SCAN": 1.9}, "phonon_energy_meV": {"HSE06": 52, "DD-r²SCAN": 54, "HISS": 54, "r²SCAN": 53}, "Huang_Rhys_factor": {"HSE06": 33.0, "DD-r²SCAN": 35.0, "HISS": 35.0, "r²SCAN": 32.0}}], "electron_capture": {"reaction": "F_O(-2) + e⁻ → F_O(-3)", "centre": "repulsive", "energy_released_eV": {"HSE06": 0.69, "DD-r²SCAN": 1.5, "HISS": 1.21, "r²SCAN": 0.32}, "barrier_on_the_curves_eV": {"DD-r²SCAN": 0.06}, "Marcus's_barrier_eV": {"HSE06": 0.17, "DD-r²SCAN": 0.02, "HISS": 0.07, "r²SCAN": 0.3}, "absorbed_light_that_frees_the_carrier_eV": {"HSE06": 2.35, "DD-r²SCAN": 3.24, "HISS": 2.96, "r²SCAN": 1.99}, "doubts_on_the_cross_section": "A point charge overstates the repulsion of so heavy or weakly screened a carrier.", "direct_multiphonon_cross_section_at_300_K_cm²": {"HSE06": 2.3e-24, "DD-r²SCAN": 1.4e-21, "HISS": 1.7e-22, "r²SCAN": "under 1e-24"}, "its_range_among_the_hybrids_in_decades": 2.8, "in_HSE06": {"coupling_eV_per_u½Å": 0.026, "coupling_taken_at": "F_O(-3)", "Sommerfeld_factor_at_300_K": 1.3e-06, "coefficient_at_300_K_cm³_per_s": 3.5e-17, "cross_section_cm²": {"150 K": "under 1e-24", "450 K": 9.6e-23}}}, "hole_capture": {"reaction": "F_O(-3) + h⁺ → F_O(-2)", "centre": "attractive", "energy_released_eV": {"HSE06": 8.88, "DD-r²SCAN": 10.22, "HISS": 9.63, "r²SCAN": 8.23}, "barrier_on_the_curves_eV": {"HSE06": "over 2.5", "DD-r²SCAN": "over 2.5", "HISS": "over 2.5", "r²SCAN": "over 2.5"}, "Marcus's_barrier_eV": {"HSE06": "over 2.5", "DD-r²SCAN": "over 2.5", "HISS": "over 2.5", "r²SCAN": "over 2.5"}, "emitted_light_eV": {"HSE06": 7.21, "DD-r²SCAN": 8.47, "HISS": 7.89, "r²SCAN": 6.56}, "its_width_at_0_K_eV": {"HSE06": 0.7, "DD-r²SCAN": 0.71, "HISS": 0.71, "r²SCAN": 0.7}, "doubts_on_the_cross_section": "In HSE06 the capture releases over three times its relaxation energy, where one vibration gives far too little, and other routes usually take over. An attractive centre often captures much faster through its hydrogen-like states.", "direct_multiphonon_cross_section_at_300_K_cm²": {"HSE06": "under 1e-24", "DD-r²SCAN": "under 1e-24", "HISS": "under 1e-24", "r²SCAN": "under 1e-24"}, "in_HSE06": {"coupling_eV_per_u½Å": 0.029, "coupling_taken_at": "F_O(-2)", "Sommerfeld_factor_at_300_K": 66.0}}, "agreement_between_methods": {"the_level_lies": {"in the gap's upper half": "HSE06, DD-r²SCAN, HISS and r²SCAN"}, "the_lower_barrier_on_the_curves_is": {"the electron's": "HSE06, DD-r²SCAN, HISS and r²SCAN"}, "the_electron's_capture_is": {"not inverted": "HSE06, DD-r²SCAN, HISS and r²SCAN"}, "the_hole's_capture_is": {"inverted": "HSE06, DD-r²SCAN, HISS and r²SCAN"}, "range_of_λ_among_the_hybrids_as_percent_of_its_mean": 7}, "atoms_in_HSE06": {"orbital_that_takes_the_carrier": "By Löwdin's projections at x = 0.5 and one k-point, which can make like atoms differ, it has 21% on Be3 (mostly s), 20% on Be6 (mostly p), 16% on Be4 (mostly p), 14% on Be2 (mostly p) and 6% on Be5 (mostly p), and 1% on the half of the atoms that is furthest from the defect.", "bonds_and_near_distances_that_change_most_Å_from_-2_to_-3": ["O1–Be4 1.792 → 2.443", "O2–Be6 1.898 → 2.540", "Be3–Be4 2.565 → 2.272", "Be6–Be2 2.179 → 1.917", "Be6–Be4 2.372 → 2.139", "Be2–Be4 2.139 → 1.994"], "columns": "atom | place at x = 0, in Å from the defect's middle | move to x = 1, in Å | moments at x = 0 and 1, in μB", "nearest_atoms": ["F1 | 0.00 0.00 0.00 | 0.03 0.01 -0.02 | 0.03 0.00", "Be1 | -0.46 -0.19 -1.41 | 0.00 -0.03 0.01 | 0.00 0.00", "Be2 | 0.35 -1.09 1.22 | -0.08 0.10 0.01 | 0.13 0.00", "Be3 | -0.62 1.27 1.22 | -0.04 0.01 0.10 | 0.10 0.00", "Be4 | -1.78 -1.01 1.33 | 0.09 0.28 0.10 | 0.13 0.00", "Be5 | -0.64 -0.21 2.77 | 0.03 0.12 0.13 | 0.06 0.00", "O1 | -2.00 -2.60 0.53 | 0.00 -0.32 -0.14 | 0.07 0.00", "Be6 | -0.59 -3.06 1.17 | -0.14 0.43 0.03 | 0.10 0.00", "O2 | -0.55 -4.86 0.59 | 0.01 -0.21 -0.06 | 0.00 0.00"]}, "curves_in_HSE06": {"columns": "x | Q in u½Å | the cell's energy in eV above its own minimum, of F_O(-2) | of F_O(-3). Brackets mark a point that the curve leaves out, as one charge's electrons are changing their state there or before it, and a dash one that wasn't obtained.", "points": ["-0.75 | -2.13 | 2.688 | –", "-0.61 | -1.75 | 1.474 | (3.947)", "-0.46 | -1.29 | 0.651 | (3.041)", "-0.32 | -0.89 | 0.261 | 2.488", "0.00 | 0.00 | 0.000 | 1.588", "0.25 | 0.71 | 0.096 | 1.018", "0.50 | 1.42 | 0.338 | 0.521", "0.75 | 2.13 | 0.725 | 0.148", "1.00 | 2.84 | 1.311 | 0.000", "1.25 | 3.55 | 2.171 | 0.181", "1.45 | 4.12 | 3.099 | 0.615", "1.67 | 4.74 | 4.372 | 1.405", "1.90 | 5.39 | 6.015 | 2.594"]}, "host_crystal": {"primitive_cell_Å": ["2.6907 0.0000 0.0000", "-1.3454 2.3303 0.0000", "0.0000 0.0000 4.3706"], "supercell_matrix": [[-3, -5, 1], [-5, -3, -1], [4, 1, -2]], "nearest_image_Å": 12.5, "means_over_directions_in_r²SCAN": {"optical_permittivity": 2.96, "static_permittivity": 6.98, "mean_longitudinal_optical_phonon_meV": 137}, "masses_of_one_band_and_valley_in_HSE06": {"electron": {"density_of_states": 0.57, "harmonic_mean": 0.57}, "hole": {"density_of_states": 1.5, "harmonic_mean": 0.88}}}, "notes_on_the_results": {"notes_with_values_in_HSE06_unless_they_name_another_method": ["F_O(-2) is never the lowest charge (a negative U), by at least 0.51 eV: -1 and -3 are equal at 8.88 eV from the valence band's edge.", "This F_O(-3) lies 0.51 eV above the lowest that was found at that charge, and so is metastable. The level between the two charges' lowest states is at 8.37 eV from the valence band's edge."]}, "run_times": ["HSE06 relaxation and search for lower electronic states in our DFT code, 4 runs (224 atoms): 19 to 33 s each on one H100.", "HSE06 in our DFT code: both charges' relaxations, the points of both curves, and the searches for lower electronic states (224 atoms): 131 s on one H100.", "HSE06 relaxation of the perfect supercell, and band edges in the primitive cell, in our DFT code (224 atoms): 22 s on one H100.", "HSE06 electron–phonon couplings with the band edges in our DFT code (224 atoms): 99 s on one H100.", "DD-r²SCAN in our DFT code: both charges' relaxations, the points of both curves, and the searches for lower electronic states (224 atoms): 233 s on one H100.", "DD-r²SCAN relaxation of the perfect supercell, and band edges in the primitive cell, in our DFT code (224 atoms): 15 s on one H100.", "HISS in our DFT code: both charges' relaxations, the points of both curves, and the searches for lower electronic states (224 atoms): 191 s on one H100.", "HISS relaxation of the perfect supercell, and band edges in the primitive cell, in our DFT code (224 atoms): 36 s on one H100.", "r²SCAN in our DFT code: both charges' relaxations, the points of both curves, and the searches for lower electronic states (224 atoms): 760 s on 32 vCPUs (AMD EPYC 9755).", "r²SCAN relaxation of the perfect supercell, and band edges in the primitive cell, in our DFT code (224 atoms): 17 s on 32 vCPUs (Intel Xeon 6975P-C)."]}